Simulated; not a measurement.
{"property": "binding of a point defect to a dislocation", "host": "ZnSe", "host_structure": "zinc-blende", "dislocation": "30° Shockley partial", "burgers_vector": "1/6⟨112⟩, 2.31 Å long", "line": "⟨110⟩", "glide_plane": "{111}", "core": "Se core", "form": "a bonding that the learned potential proposed", "defect": "Ag in place of Zn", "series": ["Substitutes for Zn, and its vacancy, at the 30° Shockley partial (Se core) in ZnSe, by defect", "Ag in place of Zn at the dislocations of ZnSe, by dislocation"], "definition": "The defect's energy in the perfect crystal less that at its best place found at the core, each over the same cell without it, so that a positive value means attraction. The defect is defined by the atoms added and removed, and may take any shape. The main value has the Fermi level at the middle of each method's own gap, and on each side the charge that HSE06 makes stable there, among those found. The cores' own bands keep their filling.", "cell": "A periodic cell of 576 atoms, 16.0 Å long along the line, has two straight dislocations of opposite sign, joined by a ribbon of intrinsic stacking fault. Each lies 19 Å from the nearest other, and the cell was strained to cancel its mean stress, except along the line. The two cores are chemically unlike, and can carry opposite charges, which shifts each one's electrostatic potential. One dislocation takes the defect.", "method": "Plane-wave PAW DFT in our DFT code, at 0 K, with no vibrations or spin–orbit coupling. Every run has a cutoff of 330 eV (the middle of its fade, and below the program's default for many elements), with our DFT code's larger frozen core for Se, and Gaussian smearing of 0.01 eV. r²SCAN relaxed the structures, at its own lattice. The values in HSE06 and a dielectric-dependent r²SCAN hybrid (15.6% exact exchange, which is 1/ε∞ in r²SCAN) are single points on those. Each supercell's energy follows our DFT code's search for lower electronic states, magnetic ones included. The reference is a perfect supercell of 576 atoms with the same length along the line. Forces are under 0.02 eV/Å, at the k-point (¼, ¼, ¼). Charged cells have Kumagai and Oba's correction, with r²SCAN's static permittivity (a mean of 9.5), and the two cells are aligned by the potential at the atoms farthest from the cores. A charge counts only where our own test finds its carriers bound to the defect, and not spread through the cell or along a core. A carrier that only a hybrid's own relaxation would trap is missed.", "search": "At the core the learned potential PET-MAD made 62 relaxations, from unlike sites and from random leaps. At each charge of the main search another learned potential relaxed 42 starts. DFT relaxed 32 structures: the lowest of those and some sites picked for their strain or bonding, and at other charges its own lowest and some with a bond opened. The perfect crystal was searched likewise, with 8 in DFT.", "known_errors": "This kind of calculation missed its small check against measurements. In Si, r²SCAN binds neutral O 44% and neutral B 90% more strongly than measured, and neutral Au 53% more weakly, though measurements average over sites. A weaker check of sites, mostly against images of nitride alloys, passed with 9 of 10: in eight cases in GaN, AlN and diamond (four from one experiment) r²SCAN puts the solute on the observed side of the core, as its size alone would, and in GaN it picks the dislocation that gathers more Al, but not the one that gathers more Mg. Binding energies in other hosts, and the charge levels, are unchecked. In 15 repeats, a cell with 1.8 times the atoms changed r²SCAN's binding by 0.025 eV (3%) on average, and by up to 0.08 eV (20%) for a charged dopant in GaAs. In 5, a longer line changed it by 0.016 eV (1%) on average. In 29 random cases, two searches from different seeds, one twice as wide and neither with exchanges of atoms, gave main values within 0.05 eV in 25. For a vacancy and an interstitial in SiC they differed by 0.6 and 0.7 eV (19 and 66%). In 6 cases the energy at some charge differed by over 0.1 eV, so the other charges and the levels are less sure. On 67 bindings in 14 semiconductors, r²SCAN in VASP differed by 0.024 eV (2%) on average, and at most by 0.18 eV (43%), for Cu in InP. That leaves out five in which VASP ended in another spin state, and those in which it gave no value. In 58 tests of r²SCAN, PBEsol and RPBE on small cells, these settings gave forces within 0.5% of those at 600 eV with the default cores.", "doubts": ["A charged defect's binding here includes the electrostatic potential of a charged line, which depends on the distance to the other core, and in a real crystal on its screening.", "Some of these results are doubtful; see the notes after them."], "charge": {"at_the_core": 1, "in_the_perfect_crystal": -1}, "binding_energy_eV": {"r²SCAN": -0.16, "HSE06": 0.17, "dielectric-dependent r²SCAN hybrid": -0.05}, "agreement": "They disagree on the sign. They span 0.33 eV, or 261% of their mean size.", "by_charge": {"+3": {"r²SCAN at the core": "4 Se at 2.51–2.62 Å, 0.0 μB, but not stable while the clean core is neutral, so the core itself may hold these carriers", "r²SCAN in the perfect crystal": "leaves holes in a band"}, "+2": {"r²SCAN at the core": "4 Se at 2.53–2.64 Å, 1.0 μB, but not stable while the clean core is neutral, so the core itself may hold these carriers", "r²SCAN in the perfect crystal": "leaves holes in a band"}, "+1": {"r²SCAN at the core": "4 Se at 2.62–2.64 Å, 0.0 μB", "r²SCAN in the perfect crystal": "4 Se at 2.57–2.59 Å, 1.8 μB", "binding_eV": {"r²SCAN": 1.47, "HSE06": 2.26}}, "0": {"r²SCAN at the core": "4 Se at 2.62–2.66 Å, 1.0 μB", "r²SCAN in the perfect crystal": "4 Se at 2.58–2.59 Å, 1.0 μB", "binding_eV": {"r²SCAN": 0.64, "HSE06": 0.85}}, "−1": {"r²SCAN at the core": "4 Se at 2.61–2.69 Å, 0.0 μB", "r²SCAN in the perfect crystal": "4 Se at 2.59–2.60 Å, 0.0 μB", "binding_eV": {"r²SCAN": 0.01, "HSE06": -0.03}}}, "charge_levels": {"about": "Transitions between the charges that count, in eV above the perfect crystal's valence edge, so with no shallow, hydrogen-like ones. HSE06 has only the charges that r²SCAN makes stable, or nearly so, in or near its gap, at the core or in the crystal. The core's are given only within the window in which the clean core stays neutral, as judged by the clean array's bands and by opening or forming a bond to trap two carriers, with like trials of one. Here it's narrowed by a deeper trap, which separate runs found by relaxing a guest's charged form without the guest.", "r²SCAN": {"crystal's_gap": 1.88, "in_the_perfect_crystal": {"0/−1": 0.27}, "window": [0.73, 1.77], "at_the_core": {"+1/0": 0.8, "0/−1": 0.9}, "binding_eV_with_the_Fermi_level_at_the_window's_ends": [0.25, 0.01]}, "HSE06": {"crystal's_gap": 2.42, "in_the_perfect_crystal": {"0/−1": 0.37}, "window": [1.09, 2.31], "at_the_core": {"+1/−1": 1.31}, "binding_eV_with_the_Fermi_level_at_the_window's_ends": [0.41, -0.03]}}, "by_place": {"about": "r²SCAN's binding at each unlike place that it relaxed, with the charge −1 there and in the perfect crystal.", "columns": ["x from the core's middle (Å)", "y", "the clean site's volume (% over the crystal's)", "nearest atoms", "binding (eV)"], "rows": [[10.8, -9.3, 0.0, "4 Se at 2.59 Å", 0.01, "between the dislocations"], [2.1, 3.6, 4.1, "4 Se at 2.61–2.69 Å", 0.01], [-1.4, 3.6, 3.0, "4 Se at 2.61–2.69 Å", -0.03], [2.1, 3.6, 1.6, "4 Se at 2.61–2.67 Å", -0.07], [0.5, 0.4, -2.1, "4 Se at 2.53–2.71 Å", -0.5], [-1.0, 0.4, -2.2, "4 Se at 2.53–2.74 Å", -0.51]]}, "structures_in_r²SCAN": {"about": "Of the main states. Atoms are given in Å from the guest, with z along the line, and at the core y normal to {111}. The crystal's nearest neighbours are 2.45 Å apart. A Löwdin charge depends on its basis, and suits only a comparison of the two places.", "clean_core": {"period_ang": 8.01, "in_8.01_ang_of_line": {"rings_of_3_4_5_or_7_atoms": {"4": 1}, "atoms_without_their_four_usual_neighbours": {"Se bonded to 3 Zn": 2}}, "shortest_and_longest_bonds_ang": {"Zn–Se": [2.36, 2.58]}, "least_and_greatest_bond_angle_deg": [85, 134]}, "at_the_core": {"ang_from_the_core's_middle": 4.2, "side": "away from the extra half-plane (stretched)", "clean_site's_Voronoi_volume_percent_over_the_crystal's": 1.6, "clean_site's_neighbours": {"Se": 4}, "electron's_potential_energy_at_the_clean_site_over_the_far_atoms'_eV": 0.25, "nearest_atoms": "4 Se at 2.62–2.64 Å", "ang_off_its_site": 0.19, "host_atoms_that_moved_over_0.3_bonds": 2, "Lowdin_charge_e": 0.58, "moment_added_to_the_cell_muB": 0.0, "charge_correction_eV": 0.06, "atoms": ["Ag 0.00 0.00 0.00", "Se 1.45 -0.82 2.02", "Se -2.48 -0.73 -0.49", "Se 1.32 -0.79 -2.14", "Se 0.07 2.63 -0.21", "Zn -3.51 0.09 1.54", "Zn 1.70 -3.10 -1.58", "Zn 0.16 -0.02 3.88", "Zn -1.09 3.37 1.77", "Zn 2.37 3.37 -0.11", "Zn 3.60 0.06 -2.03", "Zn 0.10 0.00 -4.15", "Se -0.57 -4.11 -0.47", "Zn -1.08 3.39 -2.21", "Zn 3.69 0.09 2.03", "Se -2.25 -0.78 3.52", "Zn -2.85 -3.08 -0.75", "Zn 1.81 -3.18 2.29", "Zn -3.55 0.14 -2.47"]}, "in_the_perfect_crystal": {"nearest_atoms": "4 Se at 2.59–2.60 Å", "ang_off_its_site": 0.02, "host_atoms_that_moved_over_0.3_bonds": 0, "Lowdin_charge_e": 0.58, "moment_added_to_the_cell_muB": 0.0, "charge_correction_eV": 0.08, "atoms": ["Ag 0.00 0.00 0.00", "Se -2.44 -0.87 -0.01", "Se 0.01 2.59 -0.01", "Se 1.24 -0.87 2.10", "Se 1.23 -0.87 -2.11", "Zn 0.04 -0.03 4.00", "Zn -3.48 -0.03 1.98", "Zn -1.14 3.29 1.98", "Zn -3.48 -0.03 -2.00", "Zn 0.04 -0.03 -4.01", "Zn -1.14 3.29 -2.00", "Zn 2.31 3.29 -0.01", "Zn -2.33 -3.27 -0.01", "Zn 3.48 -0.03 2.02", "Zn 1.19 -3.27 2.02", "Zn 3.48 -0.03 -2.04", "Zn 1.19 -3.27 -2.04"]}}, "notes_on_the_results": {"doubts": ["r²SCAN's value is between the two unlike charges that HSE06 makes stable. Between its own stable charges it's 0.01 eV."]}, "run_times": ["r²SCAN relaxation of the host alone in the dipole's cell, with a search for lower electronic states, in our DFT code (576 atoms): 45 s on one H100.", "a search of a defect's sites and shapes, with the learned potential PET-MAD, 2 runs (576 atoms): 107 to 208 s each on 16 vCPUs (Intel Xeon).", "r²SCAN relaxation of the defect in the dipole's cell, with a search for lower electronic states, in our DFT code, 32 runs (576 atoms): 55 to 444 s each on one H100.", "relaxations with a learned potential, and not DFT, 10 runs (576 atoms): 2 to 10 s each on one shared H100.", "r²SCAN relaxation of the host after the guest has left, in the dipole's cell, with a search for lower electronic states, in our DFT code, 9 runs (576 atoms): 44 to 68 s each on one H100.", "HSE06 single point of the defect in the dipole's cell, with a search for lower electronic states, in our DFT code, 5 runs (576 atoms): 113 to 145 s each on one H100.", "HSE06 single point of the host alone in the dipole's cell, with a search for lower electronic states, in our DFT code (576 atoms): 102 s on one H100.", "r²SCAN relaxation of carriers that the clean core traps, in the dipole's cell, with a search for lower electronic states, in our DFT code, 7 runs (576 atoms): 47 to 299 s each on one H100.", "HSE06 single point of carriers that the clean core traps, in the dipole's cell, with a search for lower electronic states, in our DFT code, 3 runs (576 atoms): 99 to 110 s each on one H100.", "dielectric-dependent r²SCAN hybrid single point of the defect in the dipole's cell, with a search for lower electronic states, in our DFT code (576 atoms): 146 s on one H100.", "dielectric-dependent r²SCAN hybrid single point of the host alone in the dipole's cell, with a search for lower electronic states, in our DFT code (576 atoms): 134 s on one H100.", "r²SCAN relaxation of the host alone in the perfect supercell, with a search for lower electronic states, in our DFT code (576 atoms): 46 s on one H100.", "r²SCAN relaxation of the defect in the perfect supercell, with a search for lower electronic states, in our DFT code, 8 runs (576 atoms): 54 to 313 s each on one H100.", "HSE06 single point of the defect in the perfect supercell, with a search for lower electronic states, in our DFT code, 3 runs (576 atoms): 109 to 1,145 s each on one H100.", "HSE06 single point of the host alone in the perfect supercell, with a search for lower electronic states, in our DFT code (576 atoms): 96 s on one H100.", "dielectric-dependent r²SCAN hybrid single point of the defect in the perfect supercell, with a search for lower electronic states, in our DFT code (576 atoms): 144 s on one H100.", "dielectric-dependent r²SCAN hybrid single point of the host alone in the perfect supercell, with a search for lower electronic states, in our DFT code (576 atoms): 143 s on one H100."]}